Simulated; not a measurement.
{"formula": "Nb0.5W0.5S2", "space_group": "R3m", "property": "random alloy", "of": {"alloy": "Nb1-xWxS2", "x": 0.5}, "method": {"name": "r²SCAN+rVV10 on a special quasirandom cell of 60 atoms, at 0 K and without the entropy of mixing", "program": "The DFT code, and icet 4.0 for the arrangement", "known_error": "We have no test on such alloys, and in our tests on eight alloys of two metals, the mixing energy missed the measured or fitted one by 17 meV per atom on average, and by 48 in Cu–Au."}, "notes": ["The distances are means over each shared site's 6 nearest atoms.", "The formation energy is relative to bcc Nb, bcc W and orthorhombic S₈."], "structure": {"cell": {"a": 3.262, "c": 18.281}, "sites": [[{"Nb": 0.5, "W": 0.5}, "3a", 0, 0, 0], ["S", "3a", 0, 0, 0.2488], ["S", "3a", 0, 0, 0.4181]], "relaxed_in": "r²SCAN+rVV10", "starting_structure": "one between the relaxed NbS2 and WS2, both begun in the structure of NbS2, which is a calculated one from the Materials Project"}, "values": {"mixing_energy_meV_per_atom": 7.8, "interaction_parameter_eV_per_shared_site": 0.094, "formation_energy_eV_per_atom": -1.062, "net_spin_moment_μB_per_atom": 0.0, "density_g_per_cm3": 5.99, "volume_Å3_per_atom": 18.72, "volume_above_vegards_law_percent": -1.1, "mean_nearest_neighbour_distances_Å": {"Nb–S": 2.46, "W–S": 2.41}}, "ground_state": {"method": "r²SCAN+rVV10", "program": "dft", "energy_above_hull_meV_per_atom": 8}, "notes_on_the_results": {"notes": ["The cell has no gap in r²SCAN+rVV10, so HSE06 wasn't run.", "By a learned potential, NbS2 would distort in this structure and gain 1 meV per atom. Its energy and volume leave that out, while the alloy's cell was free to distort, so the mixing energy may be too low, and the departure from Vegard's law may be the distortion's.", "The mixing energy takes the end members on the cell's own k-points, and would be 7.8 meV per atom with them on their usual meshes. In our tests on small cells of metals, the k-points left errors of up to 4 meV per atom in the mixing energy.", "The cell's spins were started in the antiferromagnetic order that was found for NbS2. No other start was tried, so a lower state may exist, and a real alloy's spins may be disordered. The mixing energy is taken from each end member's own lowest state, which for WS2 has no moments.", "The cell ended with next to no moment.", "The structure is the supercell's average, in NbS2's symmetry, and the atoms lie up to 0.13 Å from its sites. A learned potential took the relaxation's first steps, and DFT finished it."]}, "run_times": {"this_property": ["r²SCAN+rVV10 single point, 7 runs: from 4 s (3 atoms, 196 k-points, spin-polarised) to 38 s (12 atoms, 400 k-points, spin-polarised, light settings) on 4 vCPUs, summing to 75 s.", "r²SCAN+rVV10 single point, 6 runs (spin-polarised, light settings): from 6 s (6 atoms, 432 k-points) to 16 s (12 atoms, 216 k-points) on 16 vCPUs (AMD EPYC), summing to 61 s.", "r²SCAN+rVV10 relaxation, 2 runs (3 atoms, spin-polarised): 22 s (722 k-points, 7 steps) and 51 s (4,000 k-points, 4 steps) on 4 vCPUs (Intel Xeon).", "r²SCAN+rVV10 relaxation, 2 runs (spin-polarised): 18 s (12 atoms, 80 k-points, 7 steps) and 27 s (3 atoms, 4,800 k-points, 4 steps) on 16 vCPUs (Intel Xeon).", "r²SCAN+rVV10 relaxation (12 atoms, 1,200 k-points, spin-polarised, 2 steps): 5 s on one H100 GPU.", "r²SCAN+rVV10 single point with band energies, 3 runs (12 atoms, 1,200 k-points, spin-polarised): from 5 s (bands at 31 k-points) to 6 s (bands at 170 k-points) on one H100 GPU, summing to 16 s.", "The learned potential PET-MAD, first guess at the structure, which DFT may not use (3 atoms): 15 s on 4 vCPUs (AMD EPYC).", "r²SCAN+rVV10 single point, 2 runs (3 atoms, 196 k-points, spin-polarised): 5 to 6 s each on 4 vCPUs (AMD EPYC).", "r²SCAN+rVV10 single point, 4 runs: from 5 s (3 atoms, 2,000 k-points) to 2.9 min (60 atoms, 100 k-points) on 16 vCPUs (AMD EPYC), summing to 4.8 min.", "r²SCAN+rVV10 relaxation, 4 runs (3 atoms): from 7 s (196 k-points, 5 steps) to 9 s (196 k-points, 7 steps) on 4 vCPUs (AMD EPYC), summing to 31 s.", "r²SCAN+rVV10 relaxation, 2 runs (60 atoms, 3×3×3 k-mesh, spin-polarised, 3 steps): 3.4 min each on 16 vCPUs (AMD EPYC).", "r²SCAN+rVV10 single point with band energies, 2 runs (3 atoms, 196 k-points): 4 s (bands at 37 k-points) and 7 s (bands at 151 k-points) on 4 vCPUs (AMD EPYC).", "The learned potential PET-OMat, relaxations of the shaken end members, with the choice of their supercell (60 atoms): 1.9 min on 4 vCPUs (AMD EPYC).", "icet and the learned potential PET-OMat, search for a special quasirandom structure, and its relaxation to start DFT from (60 atoms): 59 s on 4 vCPUs (AMD EPYC).", "r²SCAN+rVV10 relaxation, unconverged (60 atoms, 3×3×3 k-mesh, spin-polarised, 6 steps): 7.2 min on 16 vCPUs (AMD EPYC).", "Together these used 5.9 vCPU-hours and 21 s of an H100.", "Its runs, timed or not, include those on its pure end members."]}}